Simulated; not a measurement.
{"material": "Au₅Sn on InAs(110)", "family": "metallic compounds on III–V and II–VI semiconductors", "design": {"semiconductor": "InAs", "face": "(110)", "contact": "Au5Sn"}, "name": "Au₅Sn on InAs(110)", "semiconductor": "InAs", "semiconductor_face": "(110)", "contact": "Au5Sn", "contact_structure": "relaxed from COD 1510571", "contact_space_group": "R32", "spin": "none, so any magnetic order is left out", "terminating_element": null, "segregated_element": null, "method": "Periodic cells of alternating semiconductor and contact, each with two interfaces and its own orientation of the contact, which takes the strain. The learned potential PET-MAD chose each cell's endings and arrangement. Our DFT code then relaxed all but the semiconductor's middle in r²SCAN (PAW, 480 eV). A barrier joins r²SCAN's Fermi level to the bulk's HSE06 band edges through the electrostatic potential in that middle, with spin–orbit coupling in the valence edge. It and the interface energy are means of the cell's two interfaces. The interface energy is against the bulk semiconductor and the strained contact, whose strain energy is the learned potential's, at the chemical potentials given, which are in the middle of any range that is left free, and against the pure element for any added atoms. That with no reservoir has each cell at the potentials that favour it least, of those that the two crystals allow. A relaxation has settled once its forces are under 0.12 eV/Å and the next step promises under 0.03 eV, or once they are under 0.35 eV/Å and two steps have gained under 0.03 eV.", "check_against_measurements": {"summary": "This method failed its comparison with measurements on such contacts. Against 47 published barriers of cleanly laid contacts on III–V crystals, nearly all pure metals and two on an antimony-covered face, it was 0.30 eV off (root mean square), and 0.19 eV too low on average. The difference between two contacts on one crystal was 0.22 eV off, which is worse than the 0.17 eV of predicting none, though the difference between two semiconductors under one metal did beat that. These compounds, the ordered alloys and interface energies are unchecked. So these values are this method's, and aren't known to be a real contact's.", "properties": {}}, "notes": ["arsenic's chemical potential is against its layers as r²SCAN relaxed them, which lie much further apart than in grey arsenic", "every interface is clean and at 0 K; the search lets the outer 3 to 4 Å of each crystal mix, which for a reactive metal can take up most or all of the contact, as that may be only 11 Å thick", "the search is short and can miss the lowest arrangement, and the barriers have no image lowering or band bending", "the k-mesh is shifted to leave out the zone's centre, so states at a band's very edge aren't sampled; a negative barrier means that the Fermi level lies in the band, and its size is rough", "VASP supplied the band edges' small steps from the k-mesh to the true extrema, and the spin–orbit shift"], "caution": "Some of these results are doubtful; see the notes after them.", "electron_barrier_eV": -0.25, "hole_barrier_eV": 0.5, "hse06_band_gap_eV": 0.25, "interface_energy_J_per_m2": 0.22, "interface_energy_with_no_reservoir_J_per_m2": 0.24, "values_are": "means over the cells", "cells_without_a_result": 0, "barrier_standard_error_eV": 0.1, "barrier_standard_error_is": "from the 0.14 eV by which such a contact's cells usually scatter", "chemical_potentials_against_the_elements_eV": {"In": -0.39, "As": -0.39, "Au": -0.02, "Sn": -0.09}, "cells": [{"contact_face": "(0001)", "contact_strains_percent": [-2.7, -4.7], "area_angstrom2": 105.5, "formula": "As48Au85In48Sn20", "electron_barrier_eV": -0.25, "hole_barrier_eV": 0.5, "interface_energy_J_per_m2": 0.22, "k_mesh": [4, 2, 1], "largest_force_eV_per_angstrom": 0.05, "relaxation_settled": true, "thickest_mixed_layer_angstrom": 0.0, "contact_atoms": 105, "contact_atoms_over_3.6_angstrom_from_the_semiconductors": 84, "structure_from_the_learned_potential": {"lattice_angstrom": [[-8.638, 0.0, 0.0], [-4.319, -12.216, 0.0], [0.035, -1.783, 45.544]], "species": ["Au", "Au", "Au", "Au", "Au", "Au", "Au", "Au", "Au", "Au", "Au", "Au", "Au", "Au", "Au", "Sn", "Sn", "Au", "Au", "Sn", "Au", "Au", "Au", "Au", "Au", "Au", "Sn", "Au", "Sn", "Au", "In", "As", "In", "In", "As", "In", "As", "As", "As", "In", "As", "In", "As", "In", "As", "In", "As", "In", "In", "As", "In", "In", "As", "As", "In", "As", "In", "As", "In", "As", "In", "As", "In", "As", "In", "As", "In", "As", "In", "As", "In", "As", "In", "As", "In", "As", "In", "As", "In", "As", "In", "As", "In", "As", "In", "As", "In", "As", "In", "As", "In", "As", "In", "As", "In", "As", "In", "As", "In", "As", "In", "As", "As", "As", "In", "In", "As", "In", "In", "As", "In", "In", "As", "In", "As", "In", "As", "As", "As", "As", "In", "As", "In", "In", "As", "In", "Au", "Sn", "Au", "Sn", "Au", "Au", "Au", "Au", "Au", "Au", "Sn", "Au", "Au", "Sn", "Sn", "Au", "Au", "Au", "Au", "Au", "Au", "Au", "Au", "Au", "Au", "Au", "Au", "Au", "Au", "Au", "Au", "Au", "Au", "Au", "Au", "Sn", "Sn", "Sn", "Sn", "Sn", "Au", "Au", "Au", "Au", "Au", "Au", "Au", "Au", "Au", "Au", "Au", "Au", "Au", "Au", "Au", "Au", "Au", "Au", "Au", "Au", "Au", "Au", "Au", "Au", "Au", "Sn", "Sn", "Sn", "Sn", "Sn", "Au", "Au", "Au", "Au", "Au"], "cartesian_positions_angstrom": [[-5.302, -4.268, -17.668], [-8.218, -4.279, -17.72], [-12.553, -11.655, -17.677], [-5.442, -9.25, -17.694], [-9.648, -6.855, -17.746], [-3.95, -6.784, -17.565], [-6.726, -1.833, -17.423], [-9.573, -11.588, -17.042], [-6.815, -6.805, -17.599], [-2.453, -4.288, -17.657], [-1.012, -1.872, -17.13], [-11.163, -9.171, -17.126], [-3.872, -1.82, -17.302], [-6.705, -11.61, -16.458], [-8.249, -9.084, -16.617], [-6.688, -5.352, -15.213], [-6.84, -0.407, -14.967], [-4.345, -10.233, -15.17], [-3.952, -5.025, -15.206], [-11.16, -7.664, -14.762], [-9.758, -5.309, -15.32], [-8.131, -3.059, -14.896], [-3.912, -0.776, -14.53], [-9.855, -10.109, -14.338], [-0.93, -0.681, -14.353], [-8.27, -7.49, -14.253], [-6.856, -9.859, -14.07], [-5.167, -7.603, -14.11], [-2.387, -3.083, -14.021], [-5.759, -2.464, -13.39], [-8.571, -5.973, -12.019], [-10.728, -10.738, -11.994], [-4.393, -6.034, -11.934], [-4.311, -12.21, -11.86], [-6.434, -4.346, -11.867], [-4.496, -0.348, -11.808], [-2.17, -4.54, -11.782], [-6.647, -10.947, -11.667], [-8.624, -7.555, -9.843], [-10.752, -9.138, -9.835], [-4.32, -7.657, -9.826], [-6.516, -9.133, -9.721], [-8.614, -1.531, -9.698], [-2.127, -3.059, -9.6], [-4.32, -1.625, -9.551], [-6.493, -3.09, -9.553], [-10.792, -10.629, -7.62], [-4.311, -6.165, -7.596], [-8.652, -6.157, -7.574], [-6.472, -10.66, -7.565], [-4.305, -12.18, -7.55], [-8.641, -12.158, -7.517], [-2.156, -4.634, -7.516], [-6.486, -4.667, -7.49], [-6.478, -3.054, -5.399], [-8.638, -7.635, -5.399], [-2.16, -3.054, -5.399], [-4.319, -7.635, -5.399], [-6.478, -9.162, -5.399], [-4.319, -1.527, -5.399], [-10.797, -9.162, -5.399], [-8.638, -1.527, -5.399], [-4.319, 0.0, -3.239], [-6.478, -4.581, -3.239], [0.0, 0.0, -3.239], [-2.16, -4.581, -3.239], [-4.319, -6.108, -3.239], [-6.478, -10.689, -3.239], [-8.638, -6.108, -3.239], [-10.797, -10.689, -3.239], [-6.478, -9.162, -1.08], [-4.319, -1.527, -1.08], [-10.797, -9.162, -1.08], [-8.638, -1.527, -1.08], [-2.16, -3.054, -1.08], [-4.319, -7.635, -1.08], [-6.478, -3.054, -1.08], [-8.638, -7.635, -1.08], [-4.319, -6.108, 1.08], [-6.478, -10.689, 1.08], [-8.638, -6.108, 1.08], [-10.797, -10.689, 1.08], [-8.638, 0.0, 1.08], [-2.16, -4.581, 1.08], [-4.319, 0.0, 1.08], [-6.478, -4.581, 1.08], [-2.16, -3.054, 3.239], [-4.319, -7.635, 3.239], [-6.478, -3.054, 3.239], [-8.638, -7.635, 3.239], [-10.797, -9.162, 3.239], [-8.638, -1.527, 3.239], [-6.478, -9.162, 3.239], [-4.319, -1.527, 3.239], [-8.638, 0.0, 5.399], [-2.16, -4.581, 5.399], [-4.319, 0.0, 5.399], [-6.478, -4.581, 5.399], [-8.638, -6.108, 5.399], [-10.797, -10.689, 5.399], [-4.319, -6.108, 5.399], [-6.478, -10.689, 5.399], [-8.636, -1.61, 7.491], [-4.323, -1.575, 7.523], [-6.484, -9.107, 7.52], [-10.816, -9.126, 7.55], [-8.649, -7.605, 7.564], [-6.468, -3.097, 7.57], [-2.172, -3.111, 7.595], [-4.33, -7.579, 7.617], [-8.638, -0.024, 9.55], [-8.68, -12.215, 9.61], [-6.488, -10.777, 9.564], [-8.606, -6.081, 9.721], [-10.831, -10.689, 9.702], [-4.371, -6.077, 9.825], [-2.161, -4.603, 9.824], [-6.499, -4.5, 9.835], [-8.482, -7.889, 11.678], [-4.314, -1.484, 11.792], [-6.317, -9.507, 11.829], [-8.678, -1.286, 11.857], [-10.83, -9.141, 11.85], [-2.084, -2.971, 11.92], [-4.411, -7.667, 11.988], [-6.551, -2.917, 12.0], [-4.99, -11.611, 13.37], [-8.454, -12.249, 14.036], [-9.955, -4.513, 14.11], [-8.281, -6.762, 14.061], [-6.853, -4.398, 14.249], [-5.294, -7.019, 14.321], [-9.868, -9.826, 14.33], [-6.873, -9.991, 14.554], [-6.988, 0.026, 14.973], [-5.377, -2.244, 15.396], [-3.966, -4.578, 14.752], [-2.547, -1.956, 15.228], [-10.818, -7.158, 15.121], [-3.96, -9.537, 14.952], [-8.446, -2.267, 15.201], [-6.876, -5.996, 16.6], [-8.426, -8.534, 16.41], [-6.947, -10.954, 17.326], [-9.788, -11.0, 17.15], [-3.972, -6.086, 17.12], [-4.04, -1.206, 17.692], [-2.561, -3.707, 17.596], [-5.577, -8.514, 17.011], [-12.725, -10.972, 17.417], [-8.32, -3.716, 17.593], [-5.495, -3.788, 17.811], [-9.693, -6.16, 17.605], [-11.232, -8.577, 17.642], [-6.909, -1.194, 17.779], [-1.194, -1.186, 17.672], [-7.367, -12.363, 20.197], [-7.397, -2.56, 20.285], [-3.167, -5.169, 20.061], [-7.462, -7.453, 18.982], [-3.228, -9.88, 20.293], [-8.921, -9.935, 19.525], [-4.537, -12.302, 20.095], [-4.533, -2.6, 20.302], [-8.817, -5.145, 20.179], [-4.625, -7.532, 19.606], [-10.2, -7.583, 20.266], [-6.245, -9.736, 20.267], [-10.255, -12.261, 20.358], [-1.648, -2.749, 20.263], [-6.032, -5.183, 20.302], [-9.001, -6.523, 22.729], [-4.695, -8.932, 22.66], [-9.013, -11.392, 22.795], [-0.368, -1.616, 22.674], [-4.662, -4.085, 22.825], [-3.246, -6.512, 22.654], [-7.586, -8.945, 22.716], [-11.888, -11.383, 22.935], [-3.24, -1.616, 22.858], [-7.57, -4.075, 22.79], [-10.452, -8.971, 22.793], [-6.161, -11.396, 22.733], [-6.121, -1.607, 22.922], [-1.813, -4.058, 22.866], [-6.128, -6.52, 22.799], [-9.161, -10.05, 25.31], [-4.984, -12.496, 25.176], [-4.611, -2.42, 25.319], [-9.267, -4.942, 25.324], [-4.907, -7.627, 25.264], [-10.678, -7.503, 25.307], [-6.366, -10.035, 25.29], [-10.548, -12.417, 25.869], [-1.94, -2.576, 26.066], [-6.327, -5.008, 25.439], [-3.502, -5.041, 25.375], [-7.796, -7.469, 25.293], [-3.414, -10.059, 25.546], [-7.688, -12.306, 26.526], [-7.635, -2.57, 25.302]]}, "structure_relaxed_in_r2scan": {"lattice_angstrom": [[-8.638, 0.0, 0.0], [-4.319, -12.216, 0.0], [0.155, -1.822, 45.653]], "species": ["Au", "Au", "Au", "Au", "Au", "Au", "Au", "Au", "Au", "Au", "Au", "Au", "Au", "Au", "Au", "Sn", "Sn", "Au", "Au", "Sn", "Au", "Au", "Au", "Au", "Au", "Au", "Sn", "Au", "Sn", "Au", "In", "As", "In", "In", "As", "In", "As", "As", "As", "In", "As", "In", "As", "In", "As", "In", "As", "In", "In", "As", "In", "In", "As", "As", "In", "As", "In", "As", "In", "As", "In", "As", "In", "As", "In", "As", "In", "As", "In", "As", "In", "As", "In", "As", "In", "As", "In", "As", "In", "As", "In", "As", "In", "As", "In", "As", "In", "As", "In", "As", "In", "As", "In", "As", "In", "As", "In", "As", "In", "As", "In", "As", "As", "As", "In", "In", "As", "In", "In", "As", "In", "In", "As", "In", "As", "In", "As", "As", "As", "As", "In", "As", "In", "In", "As", "In", "Au", "Sn", "Au", "Sn", "Au", "Au", "Au", "Au", "Au", "Au", "Sn", "Au", "Au", "Sn", "Sn", "Au", "Au", "Au", "Au", "Au", "Au", "Au", "Au", "Au", "Au", "Au", "Au", "Au", "Au", "Au", "Au", "Au", "Au", "Au", "Au", "Sn", "Sn", "Sn", "Sn", "Sn", "Au", "Au", "Au", "Au", "Au", "Au", "Au", "Au", "Au", "Au", "Au", "Au", "Au", "Au", "Au", "Au", "Au", "Au", "Au", "Au", "Au", "Au", "Au", "Au", "Au", "Sn", "Sn", "Sn", "Sn", "Sn", "Au", "Au", "Au", "Au", "Au"], "cartesian_positions_angstrom": [[-5.331, -4.287, -17.71], [-8.24, -4.299, -17.829], [-12.571, -11.662, -17.745], [-5.487, -9.27, -17.718], [-9.667, -6.891, -17.865], [-3.967, -6.818, -17.67], [-6.728, -1.828, -17.414], [-9.556, -11.585, -17.037], [-6.839, -6.813, -17.633], [-2.475, -4.27, -17.833], [-1.01, -1.857, -17.224], [-11.198, -9.186, -17.13], [-3.874, -1.838, -17.329], [-6.738, -11.666, -16.401], [-8.269, -9.063, -16.595], [-6.62, -5.384, -15.223], [-6.801, -0.364, -14.988], [-4.378, -10.263, -15.23], [-3.874, -4.981, -15.373], [-11.168, -7.598, -14.859], [-9.684, -5.302, -15.496], [-8.062, -3.053, -15.058], [-3.904, -0.929, -14.488], [-9.832, -10.048, -14.305], [-0.893, -0.736, -14.38], [-8.322, -7.485, -14.243], [-6.847, -9.814, -14.118], [-5.13, -7.608, -14.036], [-2.274, -3.165, -14.051], [-5.862, -2.461, -13.331], [-8.572, -5.982, -12.014], [-10.729, -10.718, -11.991], [-4.364, -6.021, -11.949], [-4.34, -12.168, -11.906], [-6.433, -4.37, -11.823], [-4.514, -0.349, -11.823], [-2.155, -4.527, -11.765], [-6.682, -10.913, -11.701], [-8.624, -7.549, -9.823], [-10.741, -9.145, -9.834], [-4.312, -7.652, -9.82], [-6.514, -9.13, -9.736], [-8.609, -1.499, -9.726], [-2.116, -3.037, -9.606], [-4.322, -1.614, -9.546], [-6.497, -3.086, -9.556], [-10.794, -10.633, -7.607], [-4.311, -6.167, -7.605], [-8.652, -6.148, -7.573], [-6.468, -10.657, -7.564], [-4.306, -12.186, -7.562], [-8.639, -12.157, -7.521], [-2.159, -4.623, -7.515], [-6.484, -4.661, -7.48], [-6.478, -3.054, -5.399], [-8.638, -7.635, -5.399], [-2.16, -3.054, -5.399], [-4.319, -7.635, -5.399], [-6.478, -9.162, -5.399], [-4.319, -1.527, -5.399], [-10.797, -9.162, -5.399], [-8.638, -1.527, -5.399], [-4.319, 0.0, -3.239], [-6.478, -4.581, -3.239], [0.0, 0.0, -3.239], [-2.16, -4.581, -3.239], [-4.319, -6.108, -3.239], [-6.478, -10.689, -3.239], [-8.638, -6.108, -3.239], [-10.797, -10.689, -3.239], [-6.478, -9.162, -1.08], [-4.319, -1.527, -1.08], [-10.797, -9.162, -1.08], [-8.638, -1.527, -1.08], [-2.16, -3.054, -1.08], [-4.319, -7.635, -1.08], [-6.478, -3.054, -1.08], [-8.638, -7.635, -1.08], [-4.319, -6.108, 1.08], [-6.478, -10.689, 1.08], [-8.638, -6.108, 1.08], [-10.797, -10.689, 1.08], [-8.638, 0.0, 1.08], [-2.16, -4.581, 1.08], [-4.319, 0.0, 1.08], [-6.478, -4.581, 1.08], [-2.16, -3.054, 3.239], [-4.319, -7.635, 3.239], [-6.478, -3.054, 3.239], [-8.638, -7.635, 3.239], [-10.797, -9.162, 3.239], [-8.638, -1.527, 3.239], [-6.478, -9.162, 3.239], [-4.319, -1.527, 3.239], [-8.638, 0.0, 5.399], [-2.16, -4.581, 5.399], [-4.319, 0.0, 5.399], [-6.478, -4.581, 5.399], [-8.638, -6.108, 5.399], [-10.797, -10.689, 5.399], [-4.319, -6.108, 5.399], [-6.478, -10.689, 5.399], [-8.638, -1.608, 7.475], [-4.321, -1.565, 7.519], [-6.484, -9.097, 7.518], [-10.815, -9.129, 7.557], [-8.655, -7.6, 7.56], [-6.466, -3.087, 7.565], [-2.172, -3.113, 7.606], [-4.326, -7.577, 7.604], [-8.633, -0.018, 9.536], [-8.687, -12.189, 9.606], [-6.485, -10.763, 9.547], [-8.61, -6.075, 9.732], [-10.836, -10.657, 9.718], [-4.38, -6.079, 9.822], [-2.171, -4.59, 9.831], [-6.503, -4.493, 9.808], [-8.442, -7.864, 11.687], [-4.347, -1.462, 11.766], [-6.296, -9.529, 11.843], [-8.701, -1.296, 11.802], [-10.8, -9.086, 11.875], [-2.132, -2.946, 11.956], [-4.416, -7.658, 11.966], [-6.567, -2.918, 11.982], [-4.941, -11.618, 13.34], [-8.547, -12.327, 14.061], [-9.985, -4.553, 14.048], [-8.256, -6.765, 14.103], [-6.8, -4.399, 14.225], [-5.233, -6.935, 14.285], [-9.924, -9.868, 14.341], [-6.907, -10.113, 14.514], [-7.049, 0.035, 15.054], [-5.454, -2.219, 15.599], [-3.966, -4.483, 14.857], [-2.6, -1.958, 15.276], [-10.769, -7.176, 15.153], [-4.017, -9.49, 14.984], [-8.472, -2.298, 15.13], [-6.862, -5.975, 16.568], [-8.414, -8.601, 16.371], [-6.954, -10.976, 17.369], [-9.803, -11.01, 17.16], [-3.969, -6.131, 17.074], [-4.007, -1.203, 17.824], [-2.557, -3.751, 17.617], [-5.626, -8.521, 17.022], [-12.74, -10.98, 17.385], [-8.306, -3.716, 17.551], [-5.491, -3.835, 17.925], [-9.657, -6.181, 17.615], [-11.226, -8.596, 17.697], [-6.876, -1.18, 17.898], [-1.153, -1.234, 17.597], [-7.412, -12.277, 20.285], [-7.479, -2.625, 20.314], [-3.144, -5.211, 20.086], [-7.472, -7.433, 18.937], [-3.303, -9.894, 20.331], [-8.908, -9.953, 19.514], [-4.586, -12.308, 20.004], [-4.578, -2.555, 20.345], [-8.82, -5.178, 20.206], [-4.636, -7.526, 19.569], [-10.197, -7.663, 20.31], [-6.265, -9.641, 20.355], [-10.343, -12.241, 20.455], [-1.725, -2.758, 20.261], [-5.998, -5.187, 20.394], [-9.021, -6.555, 22.717], [-4.725, -8.942, 22.692], [-9.031, -11.425, 22.852], [-0.389, -1.643, 22.623], [-4.687, -4.114, 22.842], [-3.25, -6.542, 22.655], [-7.616, -8.973, 22.781], [-11.92, -11.426, 22.944], [-3.23, -1.636, 22.861], [-7.605, -4.113, 22.875], [-10.482, -9.017, 22.84], [-6.174, -11.407, 22.777], [-6.14, -1.654, 22.914], [-1.831, -4.084, 22.9], [-6.15, -6.539, 22.873], [-9.112, -10.059, 25.32], [-4.98, -12.545, 25.149], [-4.585, -2.358, 25.25], [-9.228, -4.929, 25.349], [-4.862, -7.636, 25.311], [-10.632, -7.507, 25.326], [-6.328, -10.091, 25.384], [-10.46, -12.419, 26.04], [-1.943, -2.585, 26.124], [-6.283, -4.947, 25.602], [-3.473, -5.017, 25.343], [-7.73, -7.463, 25.29], [-3.355, -10.105, 25.486], [-7.6, -12.348, 26.682], [-7.587, -2.522, 25.302]]}}, {"contact_face": "(0001)", "contact_strains_percent": [-2.7, -4.7], "area_angstrom2": 105.5, "formula": "As56Au83In56Sn20", "electron_barrier_eV": -0.25, "hole_barrier_eV": 0.5, "interface_energy_J_per_m2": 0.21, "k_mesh": [4, 2, 1], "largest_force_eV_per_angstrom": 0.085, "relaxation_settled": true, "thickest_mixed_layer_angstrom": 0.0, "contact_atoms": 103, "contact_atoms_over_3.6_angstrom_from_the_semiconductors": 82, "structure_from_the_learned_potential": {"lattice_angstrom": [[-8.638, 0.0, 0.0], [-4.319, -12.216, 0.0], [-3.58, -1.928, 49.454]], "species": ["Au", "Au", "Au", "Au", "Au", "Au", "Au", "Au", "Au", "Au", "Au", "Au", "Au", "Au", "Au", "Sn", "Sn", "Au", "Au", "Au", "Sn", "Au", "Au", "Au", "Au", "Sn", "Au", "Sn", "Au", "In", "As", "In", "In", "As", "In", "As", "As", "As", "In", "As", "As", "In", "In", "As", "In", "As", "In", "In", "As", "In", "As", "In", "As", "As", "As", "In", "In", "As", "As", "In", "In", "In", "As", "In", "As", "In", "As", "In", "As", "In", "As", "In", "As", "In", "As", "In", "As", "In", "As", "In", "As", "In", "As", "In", "As", "In", "As", "In", "As", "In", "As", "In", "As", "In", "As", "In", "As", "In", "As", "In", "As", "In", "As", "In", "As", "In", "As", "In", "As", "In", "In", "As", "In", "As", "In", "As", "As", "As", "In", "As", "In", "As", "In", "In", "As", "In", "As", "In", "In", "As", "In", "As", "As", "As", "As", "In", "In", "As", "In", "As", "In", "Au", "Sn", "Au", "Au", "Sn", "Au", "Au", "Au", "Sn", "Au", "Au", "Au", "Sn", "Sn", "Au", "Au", "Au", "Au", "Au", "Au", "Au", "Au", "Au", "Au", "Au", "Au", "Au", "Au", "Au", "Au", "Au", "Au", "Au", "Au", "Sn", "Sn", "Sn", "Sn", "Sn", "Au", "Au", "Au", "Au", "Au", "Au", "Au", "Au", "Au", "Au", "Au", "Au", "Au", "Au", "Au", "Au", "Au", "Au", "Au", "Au", "Au", "Au", "Au", "Au", "Au", "Sn", "Sn", "Sn", "Sn", "Sn", "Au", "Au", "Au", "Au", "Au"], "cartesian_positions_angstrom": [[-5.617, -8.999, -19.668], [-2.686, -4.138, -19.567], [-4.158, -1.672, -19.314], [-1.206, -1.664, -19.469], [-4.154, -6.552, -19.51], [-5.656, -4.083, -19.533], [-9.888, -6.598, -19.463], [-11.322, -9.071, -19.666], [-7.056, -11.467, -19.469], [-8.497, -9.043, -19.348], [-7.02, -6.542, -19.288], [-12.888, -11.349, -18.87], [-8.488, -4.119, -19.198], [-10.025, -11.517, -19.114], [-7.065, -1.763, -18.485], [-4.065, -3.502, -17.142], [-3.852, -8.388, -17.197], [-6.698, -8.17, -17.037], [-2.41, -0.924, -16.941], [-2.519, -6.024, -16.935], [-8.301, -10.611, -16.912], [-7.0, -3.951, -16.625], [-9.866, -3.502, -16.659], [-5.29, -0.972, -16.422], [-11.032, -10.585, -16.378], [-8.502, -6.229, -16.361], [-5.517, -10.616, -16.309], [-8.323, -0.742, -16.193], [-4.987, -5.539, -15.514], [-10.803, -9.049, -14.138], [-4.358, -1.587, -14.115], [-6.378, -9.062, -14.109], [-2.117, -3.034, -14.08], [-8.601, -7.567, -14.0], [-6.29, -3.422, -13.959], [-4.314, -7.407, -13.972], [-8.436, -1.783, -13.768], [-6.462, -10.695, -11.999], [-8.66, -12.187, -11.974], [-10.79, -10.611, -11.967], [-2.164, -4.573, -11.902], [-12.909, -12.171, -11.854], [-8.672, -6.12, -11.784], [-6.467, -4.695, -11.701], [-4.276, -6.128, -11.676], [-4.313, -1.477, -9.778], [-6.478, -9.201, -9.768], [-2.154, -3.012, -9.748], [-8.634, -1.483, -9.704], [-10.767, -9.21, -9.701], [-8.633, -7.673, -9.676], [-6.475, -2.996, -9.68], [-4.293, -7.716, -9.621], [-2.154, -4.559, -7.586], [-6.481, -10.685, -7.572], [-4.303, -0.011, -7.565], [-8.635, -6.097, -7.544], [-6.47, -4.572, -7.554], [-10.784, -10.717, -7.542], [-4.326, -12.201, -7.532], [-4.31, -6.094, -7.533], [-6.478, -3.054, -5.399], [-8.638, -7.635, -5.399], [-2.16, -3.054, -5.399], [-4.319, -7.635, -5.399], [-6.478, -9.162, -5.399], [-4.319, -1.527, -5.399], [-10.797, -9.162, -5.399], [-8.638, -1.527, -5.399], [-4.319, 0.0, -3.239], [-6.478, -4.581, -3.239], [0.0, 0.0, -3.239], [-2.16, -4.581, -3.239], [-4.319, -6.108, -3.239], [-6.478, -10.689, -3.239], [-8.638, -6.108, -3.239], [-10.797, -10.689, -3.239], [-6.478, -9.162, -1.08], [-4.319, -1.527, -1.08], [-10.797, -9.162, -1.08], [-8.638, -1.527, -1.08], [-2.16, -3.054, -1.08], [-4.319, -7.635, -1.08], [-6.478, -3.054, -1.08], [-8.638, -7.635, -1.08], [-4.319, -6.108, 1.08], [-6.478, -10.689, 1.08], [-8.638, -6.108, 1.08], [-10.797, -10.689, 1.08], [-8.638, 0.0, 1.08], [-2.16, -4.581, 1.08], [-4.319, 0.0, 1.08], [-6.478, -4.581, 1.08], [-2.16, -3.054, 3.239], [-4.319, -7.635, 3.239], [-6.478, -3.054, 3.239], [-8.638, -7.635, 3.239], [-10.797, -9.162, 3.239], [-8.638, -1.527, 3.239], [-6.478, -9.162, 3.239], [-4.319, -1.527, 3.239], [-8.638, 0.0, 5.399], [-2.16, -4.581, 5.399], [-4.319, 0.0, 5.399], [-6.478, -4.581, 5.399], [-8.638, -6.108, 5.399], [-10.797, -10.689, 5.399], [-4.319, -6.108, 5.399], [-6.478, -10.689, 5.399], [-6.486, -3.04, 7.533], [-6.473, -9.144, 7.531], [-8.65, -7.658, 7.545], [-2.161, -3.041, 7.545], [-4.325, -1.516, 7.555], [-10.813, -9.171, 7.562], [-4.316, -7.628, 7.57], [-8.639, -1.504, 7.584], [-6.5, -4.654, 9.627], [-8.641, -12.153, 9.68], [-2.162, -4.613, 9.68], [-8.666, -6.146, 9.702], [-6.48, -10.641, 9.703], [-4.326, -12.171, 9.744], [-4.318, -6.141, 9.764], [-10.803, -10.638, 9.776], [-6.522, -3.059, 11.679], [-4.328, -1.628, 11.708], [-2.128, -3.06, 11.79], [-6.522, -9.106, 11.849], [-8.637, -1.508, 11.905], [-10.775, -9.122, 11.962], [-8.643, -7.551, 11.967], [-4.33, -7.628, 11.997], [-6.686, -10.924, 13.773], [-6.479, -4.346, 13.97], [-4.516, -0.358, 13.969], [-4.358, -12.164, 14.063], [-2.186, -4.508, 14.005], [-4.414, -5.999, 14.107], [-10.753, -10.721, 14.113], [-8.626, -5.996, 14.137], [-5.866, -2.451, 15.504], [-6.793, -9.841, 16.178], [-5.268, -7.511, 16.322], [-9.811, -10.079, 16.408], [-2.292, -3.15, 16.35], [-8.402, -7.468, 16.421], [-0.962, -0.403, 16.632], [-3.829, -0.897, 16.639], [-11.144, -7.527, 16.94], [-8.305, -2.904, 17.026], [-4.059, -10.051, 16.93], [-4.088, -5.054, 17.102], [-6.926, -5.252, 17.128], [-6.762, -0.394, 17.119], [-8.036, -10.909, 18.456], [-2.311, -1.064, 19.198], [-9.407, -8.462, 19.128], [-6.536, -8.298, 18.869], [-3.763, -3.476, 19.422], [-2.3, -5.971, 19.363], [-8.107, -6.015, 19.588], [-5.136, -1.025, 19.474], [-9.543, -3.527, 19.534], [-3.725, -8.402, 19.53], [-6.637, -3.488, 19.488], [-10.949, -10.824, 19.307], [-5.259, -10.816, 19.426], [-8.103, -1.062, 19.611], [-5.185, -5.947, 19.661], [-7.28, 0.088, 22.211], [-7.438, -9.746, 21.093], [-11.583, -7.338, 22.287], [-7.327, -4.804, 22.199], [-3.042, -2.405, 22.018], [-5.875, -2.372, 22.054], [-1.601, 0.09, 21.89], [-10.194, -9.717, 21.787], [-5.903, -7.359, 22.013], [-10.198, -4.884, 21.985], [-4.418, -4.894, 22.276], [-8.809, -2.32, 22.234], [-4.376, 0.146, 22.197], [-4.509, -9.726, 22.197], [-8.68, -7.359, 22.205], [-5.74, -5.878, 24.698], [-10.066, -3.432, 24.635], [-5.726, -0.976, 24.696], [-5.739, -10.774, 24.603], [-10.05, -8.324, 24.687], [-2.864, -5.882, 24.879], [-7.166, -3.414, 24.771], [-2.842, -1.002, 24.691], [-11.493, -10.747, 24.746], [-7.166, -8.33, 24.596], [-4.279, -3.416, 24.8], [-8.612, -1.005, 24.831], [-8.592, -10.762, 24.731], [-4.294, -8.326, 24.834], [-8.611, -5.87, 24.76], [-5.524, -2.4, 27.278], [-1.351, -0.066, 27.193], [-9.872, -9.784, 27.197], [-5.486, -7.217, 27.291], [-9.932, -4.759, 27.181], [-4.076, -4.793, 27.45], [-8.476, -2.406, 27.658], [-4.092, -0.054, 27.406], [-4.115, -9.759, 27.479], [-8.435, -7.29, 27.349], [-11.259, -7.3, 27.646], [-7.036, -4.817, 27.33], [-2.583, -2.48, 28.36], [-7.074, -0.001, 27.337], [-6.948, -9.7, 27.17]]}, "structure_relaxed_in_r2scan": {"lattice_angstrom": [[-8.638, 0.0, 0.0], [-4.319, -12.216, 0.0], [-3.643, -1.755, 49.693]], "species": ["Au", "Au", "Au", "Au", "Au", "Au", "Au", "Au", "Au", "Au", "Au", "Au", "Au", "Au", "Au", "Sn", "Sn", "Au", "Au", "Au", "Sn", "Au", "Au", "Au", "Au", "Sn", "Au", "Sn", "Au", "In", "As", "In", "In", "As", "In", "As", "As", "As", "In", "As", "As", "In", "In", "As", "In", "As", "In", "In", "As", "In", "As", "In", "As", "As", "As", "In", "In", "As", "As", "In", "In", "In", "As", "In", "As", "In", "As", "In", "As", "In", "As", "In", "As", "In", "As", "In", "As", "In", "As", "In", "As", "In", "As", "In", "As", "In", "As", "In", "As", "In", "As", "In", "As", "In", "As", "In", "As", "In", "As", "In", "As", "In", "As", "In", "As", "In", "As", "In", "As", "In", "In", "As", "In", "As", "In", "As", "As", "As", "In", "As", "In", "As", "In", "In", "As", "In", "As", "In", "In", "As", "In", "As", "As", "As", "As", "In", "In", "As", "In", "As", "In", "Au", "Sn", "Au", "Au", "Sn", "Au", "Au", "Au", "Sn", "Au", "Au", "Au", "Sn", "Sn", "Au", "Au", "Au", "Au", "Au", "Au", "Au", "Au", "Au", "Au", "Au", "Au", "Au", "Au", "Au", "Au", "Au", "Au", "Au", "Au", "Sn", "Sn", "Sn", "Sn", "Sn", "Au", "Au", "Au", "Au", "Au", "Au", "Au", "Au", "Au", "Au", "Au", "Au", "Au", "Au", "Au", "Au", "Au", "Au", "Au", "Au", "Au", "Au", "Au", "Au", "Au", "Sn", "Sn", "Sn", "Sn", "Sn", "Au", "Au", "Au", "Au", "Au"], "cartesian_positions_angstrom": [[-5.741, -8.71, -19.798], [-2.698, -3.941, -19.797], [-4.199, -1.486, -19.343], [-1.244, -1.418, -19.599], [-4.19, -6.336, -19.436], [-5.701, -3.884, -19.716], [-9.874, -6.378, -19.604], [-11.395, -8.828, -20.004], [-7.101, -11.267, -19.64], [-8.601, -8.862, -19.296], [-7.019, -6.309, -18.818], [-12.922, -11.098, -18.992], [-8.531, -3.857, -19.148], [-10.107, -11.31, -19.363], [-6.968, -1.613, -18.321], [-4.096, -3.543, -17.327], [-3.878, -8.498, -17.406], [-6.719, -8.368, -17.032], [-2.493, -1.095, -17.026], [-2.517, -6.108, -17.084], [-8.388, -10.766, -17.125], [-6.922, -4.056, -16.667], [-9.854, -3.607, -16.611], [-5.296, -0.941, -16.208], [-11.147, -10.72, -16.433], [-8.548, -6.281, -16.35], [-5.625, -10.792, -16.304], [-8.469, -0.897, -16.181], [-4.867, -5.562, -15.536], [-10.832, -9.115, -14.259], [-4.322, -1.668, -14.012], [-6.374, -9.063, -14.198], [-2.067, -3.068, -14.054], [-8.622, -7.628, -14.009], [-6.277, -3.476, -14.018], [-4.298, -7.439, -13.985], [-8.396, -1.813, -13.707], [-6.451, -10.682, -12.033], [-8.647, -12.196, -11.963], [-10.768, -10.598, -11.997], [-2.159, -4.611, -11.884], [-12.889, -12.154, -11.861], [-8.669, -6.159, -11.802], [-6.464, -4.725, -11.723], [-4.274, -6.178, -11.7], [-4.307, -1.491, -9.767], [-6.465, -9.224, -9.79], [-2.142, -3.024, -9.759], [-8.629, -1.485, -9.708], [-10.76, -9.218, -9.724], [-8.619, -7.691, -9.672], [-6.474, -3.013, -9.718], [-4.291, -7.729, -9.612], [-2.15, -4.564, -7.586], [-6.479, -10.691, -7.574], [-4.303, -0.017, -7.566], [-8.628, -6.103, -7.554], [-6.472, -4.568, -7.565], [-10.781, -10.717, -7.549], [-4.321, -12.206, -7.539], [-4.311, -6.095, -7.539], [-6.478, -3.054, -5.399], [-8.638, -7.635, -5.399], [-2.16, -3.054, -5.399], [-4.319, -7.635, -5.399], [-6.478, -9.162, -5.399], [-4.319, -1.527, -5.399], [-10.797, -9.162, -5.399], [-8.638, -1.527, -5.399], [-4.319, 0.0, -3.239], [-6.478, -4.581, -3.239], [0.0, 0.0, -3.239], [-2.16, -4.581, -3.239], [-4.319, -6.108, -3.239], [-6.478, -10.689, -3.239], [-8.638, -6.108, -3.239], [-10.797, -10.689, -3.239], [-6.478, -9.162, -1.08], [-4.319, -1.527, -1.08], [-10.797, -9.162, -1.08], [-8.638, -1.527, -1.08], [-2.16, -3.054, -1.08], [-4.319, -7.635, -1.08], [-6.478, -3.054, -1.08], [-8.638, -7.635, -1.08], [-4.319, -6.108, 1.08], [-6.478, -10.689, 1.08], [-8.638, -6.108, 1.08], [-10.797, -10.689, 1.08], [-8.638, 0.0, 1.08], [-2.16, -4.581, 1.08], [-4.319, 0.0, 1.08], [-6.478, -4.581, 1.08], [-2.16, -3.054, 3.239], [-4.319, -7.635, 3.239], [-6.478, -3.054, 3.239], [-8.638, -7.635, 3.239], [-10.797, -9.162, 3.239], [-8.638, -1.527, 3.239], [-6.478, -9.162, 3.239], [-4.319, -1.527, 3.239], [-8.638, 0.0, 5.399], [-2.16, -4.581, 5.399], [-4.319, 0.0, 5.399], [-6.478, -4.581, 5.399], [-8.638, -6.108, 5.399], [-10.797, -10.689, 5.399], [-4.319, -6.108, 5.399], [-6.478, -10.689, 5.399], [-6.486, -3.037, 7.529], [-6.473, -9.143, 7.527], [-8.653, -7.661, 7.544], [-2.168, -3.041, 7.543], [-4.326, -1.51, 7.56], [-10.813, -9.173, 7.559], [-4.316, -7.632, 7.571], [-8.645, -1.506, 7.585], [-6.504, -4.675, 9.595], [-8.642, -12.15, 9.693], [-2.174, -4.634, 9.652], [-8.674, -6.16, 9.712], [-6.484, -10.632, 9.692], [-4.335, -12.17, 9.746], [-4.327, -6.164, 9.784], [-10.81, -10.638, 9.762], [-6.518, -3.091, 11.653], [-4.323, -1.655, 11.68], [-2.119, -3.085, 11.761], [-6.536, -9.089, 11.843], [-8.635, -1.534, 11.87], [-10.78, -9.136, 11.964], [-8.662, -7.54, 11.982], [-4.337, -7.624, 12.026], [-6.73, -10.96, 13.687], [-6.491, -4.359, 13.924], [-4.523, -0.429, 13.98], [-4.42, -12.207, 14.045], [-2.177, -4.534, 13.968], [-4.416, -5.973, 14.164], [-10.786, -10.828, 14.02], [-8.61, -6.011, 14.205], [-5.904, -2.498, 15.494], [-6.691, -9.966, 16.131], [-5.241, -7.637, 16.289], [-9.793, -10.135, 16.224], [-2.327, -3.189, 16.309], [-8.391, -7.605, 16.4], [-0.997, -0.485, 16.599], [-3.896, -0.943, 16.648], [-11.131, -7.746, 17.149], [-8.332, -2.98, 16.986], [-4.0, -10.192, 16.946], [-4.093, -5.226, 17.009], [-6.954, -5.355, 17.215], [-6.774, -0.472, 17.286], [-8.094, -10.766, 18.313], [-2.239, -0.854, 19.162], [-9.327, -8.242, 19.344], [-6.49, -8.072, 18.938], [-3.705, -3.273, 19.008], [-2.203, -5.776, 19.201], [-8.012, -5.772, 19.754], [-5.058, -0.8, 19.571], [-9.482, -3.318, 19.562], [-3.662, -8.203, 19.762], [-6.552, -3.268, 19.283], [-10.898, -10.629, 19.317], [-5.225, -10.597, 19.471], [-8.062, -0.877, 19.808], [-5.08, -5.703, 19.713], [-7.267, -0.018, 22.42], [-7.505, -9.827, 20.954], [-11.582, -7.281, 22.518], [-7.335, -4.927, 22.436], [-2.989, -2.428, 21.797], [-5.874, -2.473, 21.881], [-1.564, 0.12, 21.859], [-10.167, -9.791, 21.905], [-5.876, -7.425, 21.854], [-10.188, -4.912, 21.821], [-4.418, -4.868, 22.392], [-8.802, -2.384, 22.396], [-4.339, 0.063, 22.288], [-4.39, -9.728, 22.328], [-8.677, -7.413, 22.259], [-5.716, -5.926, 24.748], [-10.066, -3.53, 24.648], [-5.684, -1.027, 24.662], [-5.736, -10.853, 24.541], [-10.021, -8.378, 24.677], [-2.862, -5.962, 25.103], [-7.154, -3.435, 24.819], [-2.834, -1.074, 24.747], [-11.481, -10.783, 24.839], [-7.108, -8.38, 24.446], [-4.243, -3.485, 24.917], [-8.625, -1.062, 25.001], [-8.57, -10.814, 24.797], [-4.285, -8.378, 25.039], [-8.598, -5.974, 24.989], [-5.553, -2.315, 27.207], [-1.484, -0.108, 27.238], [-9.979, -9.714, 27.184], [-5.488, -7.157, 27.351], [-10.031, -4.752, 27.244], [-4.134, -4.688, 27.733], [-8.541, -2.41, 27.775], [-4.187, 0.029, 27.822], [-4.179, -9.69, 27.736], [-8.488, -7.347, 27.611], [-11.282, -7.236, 28.249], [-7.1, -4.813, 27.283], [-2.559, -2.448, 28.703], [-7.163, 0.03, 27.342], [-6.959, -9.693, 26.96]]}}], "notes_on_the_results": {"notes": ["at electron barriers under 0.11 eV the Fermi level is inside r²SCAN's own conduction band, whose electrons may hold the barrier up"]}, "run_times": ["structure search with the learned potential PET-MAD, 2 runs (201 to 215 atoms): 954 to 1,239 s each on 16 vCPUs (AMD EPYC).", "r²SCAN relaxation in our DFT code, 2 runs (201 to 215 atoms): 308 to 742 s each on 60 vCPUs (AMD EPYC, Intel Xeon).", "r²SCAN single point in our DFT code (201 atoms): 863 s on 60 vCPUs (Intel Xeon).", "r²SCAN single point in our DFT code (215 atoms): 615 s on 60 vCPUs (Intel Xeon)."]}